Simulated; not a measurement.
{"formula": "Pb5Cu2(CO3)(SO4)3(OH)6", "space_group": "Pmn2_1", "property": "refractive index and optical absorption", "method": {"name": "r²SCAN+rVV10 by independent particles, moved to HSE06's gap, without excitons, local fields, phonons or spin–orbit coupling", "program": "dft", "known_error": "We have no test on magnets, and in our tests on 54 other crystals with direct gaps over 1.2 eV, it missed the refractive index measured below the gap by 3% on average."}, "notes": ["Spin–orbit coupling, which is left out, narrows the band gap by an estimated 0.06 eV, and may move the onsets by as much.", "The onsets share the error of HSE06's gap. In our tests on nine magnetic oxides of copper, HSE06's gap was always wider than the measured one, by 1.4 eV on average.", "Coordinates of k are in the reciprocal axes of the conventional cell.", "The remaining notes are on the crystal's structure and ground state.", "r²SCAN binds monovalent Cu in oxides too weakly against divalent Cu and the metal, by about 0.1 eV for each Cu atom in our test against measurement. So it makes Cu₂O unstable against CuO and Cu, though the real one is stable.", "Without a U, the gap in r²SCAN+rVV10 of a compound with moments on an open d shell can be several times too narrow.", "r²SCAN+rVV10 can choose the wrong magnetic order, or give one to a crystal that really has none."], "caution": "Some of these results are doubtful; see the notes after them.", "values": {"refractive_index_at_long_wavelengths": 1.8, "electronic_permittivity": 3.23, "refractive_index_at_589_nm": 1.82, "refractive_index_at_589_nm_by_polarisation": {"along a": 1.84, "along b": 1.82, "along c": 1.8}, "birefringence_at_long_wavelengths": 0.035, "birefringence_at_589_nm": 0.035, "abbe_number": 48, "onset_of_direct_absorption_at_1_per_μm_eV": 4.38, "onset_above_band_gap_eV": 0.03, "onset_of_direct_absorption_at_10_per_μm_eV": 6.89, "direct_absorption_at_589_nm_per_μm": 0, "efficiency_of_an_ideal_solar_cell_0.5_μm_thick_by_direct_absorption_percent": 0.0}, "measured": ["Measured: refractive index 1.866 (caledonite, at 589 nm, single value)."], "structure": {"cell": {"a": 19.992, "b": 7.056, "c": 6.541}, "sites": [["Pb", "2a", 0, 0.0949, 0], ["Pb", "4b", 0.0991, 0.4127, 0.465], ["Pb", "4b", 0.1629, 0.8906, 0.4272], ["Cu", "4b", 0.2491, 0.4895, 0.2017], ["H", "4b", 0.1326, 0.6285, 0.1182], ["H", "4b", 0.1374, 0.6675, 0.7847], ["H", "4b", 0.2515, 0.2441, 0.4668], ["C", "2a", 0, 0.8426, 0.4195], ["S", "2a", 0, 0.5684, 0.9656], ["S", "4b", 0.1628, 0.1222, 0.9541], ["O", "2a", 0, 0.0151, 0.3559], ["O", "2a", 0, 0.4408, 0.1504], ["O", "2a", 0, 0.4399, 0.7849], ["O", "4b", 0.0551, 0.7547, 0.4534], ["O", "4b", 0.06, 0.6914, 0.9667], ["O", "4b", 0.1157, 0.1818, 0.1197], ["O", "4b", 0.1236, 0.101, 0.7634], ["O", "4b", 0.1609, 0.6026, 0.2368], ["O", "4b", 0.1639, 0.632, 0.6659], ["O", "4b", 0.1939, 0.9409, 1.015], ["O", "4b", 0.2159, 0.2666, 0.9296], ["O", "4b", 0.2263, 0.362, 0.4576]], "relaxed_in": "r²SCAN+rVV10", "starting_structure": "a measured one from the Crystallography Open Database"}, "ground_state": {"method": "r²SCAN+rVV10", "program": "dft", "energy_above_hull_meV_per_atom": 6, "magnetic_order": "antiferromagnetic"}, "notes_on_the_results": {"notes": ["Every transition is moved up by 2.37 eV, which makes the least direct gap 4.38 eV, as in HSE06. The band gap in HSE06 is 4.35 eV, and without phonons nothing is absorbed between the two.", "The transition across r²SCAN+rVV10's least direct gap, at the zone-boundary point k = (0, 0.5, 0), is forbidden or nearly so: its Kane energy 2|p|²/m is under 0.01 eV. No transition at that point up to 3.0 eV higher has a mean Kane energy of 1 eV.", "Some polarisation reaches 1 per μm at 4.38 eV, and each has done so by 4.84 eV. But they don't all reach it at once until 5.36 eV. By axis, it is first reached at 4.50 eV along a, 4.83 eV along b and 4.38 eV along c.", "Up to 11 eV, the mean ε₂, smoothed by 0.1 eV, has peaks of 0.30 at 4.5 eV, 0.34 at 5.8 eV, 4.1 at 9.1 eV and 4.2 at 9.7 eV.", "The shift exceeds the gap that it corrects, so the strength of the absorption near the edge is uncertain. Where that absorption is strong, the index is uncertain too, even at long wavelengths. In a magnet one shift for all transitions is crude, and those within an ion's own shell, which colour many such crystals, are missing. If p, d or f levels of Pb form a band edge, spin–orbit coupling mixes them, which can brighten a weak or forbidden transition, though not one that parity forbids, and can shrink the spread between polarisations.", "The remaining notes are on the crystal's structure and ground state.", "In rougher runs, whose k-points may differ, another magnetic order lies only 1.7 meV per Cu above the one that is given, and has a gap in r²SCAN+rVV10 that is about 0.4 eV narrower."]}, "run_times": {"this_property": ["HSE06 single point with band energies (76 atoms, 9 k-points, bands at 2 k-points, spin-polarised): 3.5 min on 32 vCPUs (Intel Xeon).", "r²SCAN+rVV10 single point with independent-particle optics (76 atoms, 50 k-points, 468 bands, k·p interpolation between the k-points, spin-polarised): 16 min on 16 vCPUs (Intel Xeon).", "r²SCAN+rVV10 single point with independent-particle optics (76 atoms, 50 k-points, 1 k-point for the optics, 103 empty bands, spin-polarised): 27 min on 16 vCPUs (Intel Xeon).", "Together these used 13 vCPU-hours."]}}